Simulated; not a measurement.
{"formula": "Ba3Bi2F12", "space_group": "P1", "property": "refractive index and optical absorption", "method": {"name": "r²SCAN by independent particles, moved to HSE06's gap, without excitons, local fields, phonons or spin–orbit coupling", "program": "dft", "known_error": "In our tests on 54 crystals with direct gaps over 1.2 eV, it missed the refractive index measured below the gap by 3% on average, while Abbe numbers were about a quarter too high, and absorption near the edge was often only half the measured."}, "notes": ["If p, d or f levels of Bi form a band edge, spin–orbit coupling mixes them, which can brighten a weak or forbidden transition, though not one that parity forbids, and can shrink the spread between polarisations.", "The onsets share the error of HSE06's gap. In our tests on 56 compounds of Tl, Pb or Bi, HSE06 without spin–orbit coupling missed the measured gap by 0.5 eV on average, and was usually too wide.", "Coordinates of k are in the reciprocal axes of the conventional cell.", "The remaining notes are on the crystal's structure and ground state.", "Without spin–orbit coupling, the gap in r²SCAN of a compound of Pb, Bi or Po can be far wider than the real one, as it is in PbTe and Bi₂Te₃.", "With spin–orbit coupling a gap in r²SCAN is usually too narrow, so it needn't be nearer the real one than the gap without."], "caution": "Some of these results are doubtful; see the notes after them.", "structure": {"cell": {"a": 4.343, "b": 4.384, "c": 17.652, "alpha": 91.47, "beta": 94.93, "gamma": 119.2}, "sites": [["Ba", "1a", 0, 0, 0], ["Ba", "1a", 0.2251, 0.5906, 0.7953], ["Ba", "1a", 0.4513, 0.1849, 0.59], ["Bi", "1a", 0.7597, 0.9112, 0.4059], ["Bi", "1a", 0.8188, 0.4919, 0.2041], ["F", "1a", 0.041, 0.9208, 0.2901], ["F", "1a", 0.0337, 0.9763, 0.1468], ["F", "1a", 0.0159, 0.3897, 0.4735], ["F", "1a", 0.1464, 0.5386, 0.6455], ["F", "1a", 0.3069, 0.6449, 0.9506], ["F", "1a", 0.3222, 0.052, 0.4361], ["F", "1a", 0.3966, 0.6618, 0.2106], ["F", "1a", 0.5317, 0.2366, 0.7447], ["F", "1a", 0.6958, 0.3521, 0.059], ["F", "1a", 0.7839, 0.3122, 0.3302], ["F", "1a", 0.7475, 0.811, 0.537], ["F", "1a", 0.9195, 0.9452, 0.8479]], "relaxed_in": "r²SCAN", "starting_structure": "a calculated one from the Alexandria database"}, "values": {"refractive_index_at_long_wavelengths": 1.63, "electronic_permittivity": 2.65, "refractive_index_at_589_nm": 1.65, "refractive_index_at_589_nm_by_polarisation": {"at 47° from b": 1.63, "at 21° from a": 1.65, "at 7° from c": 1.66}, "birefringence_at_long_wavelengths": 0.025, "birefringence_at_589_nm": 0.027, "abbe_number": 54, "onset_of_direct_absorption_at_1_per_μm_eV": 6.77, "onset_above_band_gap_eV": 0.0, "onset_of_direct_absorption_at_10_per_μm_eV": 6.95, "direct_absorption_at_589_nm_per_μm": 0, "efficiency_of_an_ideal_solar_cell_0.5_μm_thick_by_direct_absorption_percent": 0.0}, "ground_state": {"method": "r²SCAN", "program": "dft", "energy_above_hull_meV_per_atom": 68, "magnetic_order": "none"}, "notes_on_the_results": {"notes": ["Every transition is moved up by 0.90 eV, which makes the least direct gap 6.77 eV, as in HSE06. That is also its band gap.", "The transition across r²SCAN's least direct gap, at the zone-boundary point k = (0.5, 0, −0.5), is weak: its Kane energy 2|p|²/m is 0.75 eV, as a mean over polarisations. The first transition at that point whose mean Kane energy is 1 eV or more lies 0.20 eV higher.", "Some polarisation reaches 1 per μm at 6.77 eV, and at 6.89 eV all of them do, a spread of 0.12 eV. The first polarisation lies nearly perpendicular to the bc plane and the last at 47° from b, 75° apart.", "Up to 14 eV, the mean ε₂, smoothed by 0.1 eV, has peaks of 2.6 at 7.9 eV, 3.0 at 9.2 eV, 3.0 at 11.6 eV and 1.8 at 13.6 eV.", "Spin–orbit coupling, which is left out, narrows the least direct gap by 1.01 eV, and may move the onsets by as much."]}, "run_times": {"this_property": ["HSE06 single point with band energies (17 atoms, 30 k-points, bands at 8 k-points): 47 s on 16 vCPUs (AMD EPYC).", "r²SCAN single point with independent-particle optics (17 atoms, 70 k-points, 150 bands, k·p interpolation between the k-points): 36 s on 16 vCPUs (AMD EPYC).", "r²SCAN single point with independent-particle optics (17 atoms, 70 k-points, 1 k-point for the optics, 55 empty bands): 23 s on 16 vCPUs (AMD EPYC).", "Together these used 28 vCPU-minutes."]}}